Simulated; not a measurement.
{"formula": "LiAcPt2In", "space_group": "I-4m2", "property": "orbital make-up of the electronic states", "method": {"name": "r²SCAN, with Löwdin's projections of the states", "program": "our DFT code", "known_error": "In our tests on 61 crystals, our DFT code and VASP agreed within 0.05 eV on a centre and 1 point on a share nine times in ten, but another choice of orbitals often changes a share by 10 to 60% of itself, and typically moves a centre by 0.1 eV, or by 0.3 for an early metal's d and 0.7 for a metal's p."}, "notes": ["Our DFT code projects the states on free atoms' orbitals, made orthogonal by Löwdin's method, and our own script averages over energy, so counts and shares are approximate.", "A shell's centre is the mean energy of the middle 80% of its filled states, over all its element's atoms, and its marks are the means around their 10% and 90% points. Its count includes its share of the bonds, so a formally empty shell has one too.", "Energies are from the Fermi level, and states are counted down to −12 eV, or −17 for Ac 6d, In 5s and In 5p. A shell may have gaps between its marks, so its centre is a mean and needn't be a level. Weight in a distant band can pull a mark far out, and the centre too.", "Densities of states are of both spins, and are converged to about 5%, except beside narrow peaks and in dips. Those at the Fermi level are averaged over about 0.1 eV, so beside a steep edge they take in its tail.", "The rest of the states lies in shells that aren't named, such as most elements' outer s, or in no orbital, as between the atoms. Most metals' empty p shells aren't projected on, so their neighbours' counts and shares take in part of that weight.", "The d shell of Ac is wide enough to take in part of the neighbours' states, so its weight in the filled states and at the Fermi level can be too high.", "The f shell of Ac is empty in the free atom, so its count is mixed in from other states, and its weight in the filled states and at the Fermi level depends much on the projection.", "These states are calculated without spin–orbit coupling, which would split In 5p and Pt 5d."], "values": {"filled_shells": {"Ac 6d": {"electrons_per_atom": 2.1, "centre_eV": -3.16, "lower_mark_eV": -5.9, "upper_mark_eV": -0.4}, "Ac 5f": {"electrons_per_atom": 0.5, "centre_eV": -2.87, "lower_mark_eV": -5.1, "upper_mark_eV": -0.5}, "Pt 5d": {"electrons_per_atom": 9.1, "centre_eV": -3.16, "lower_mark_eV": -4.3, "upper_mark_eV": -2.1}, "In 5s": {"electrons_per_atom": 1.2, "centre_eV": -5.95, "lower_mark_eV": -7.5, "upper_mark_eV": -1.5}, "In 5p": {"electrons_per_atom": 2.1, "centre_eV": -2.94, "lower_mark_eV": -5.5, "upper_mark_eV": -0.4}}, "states_at_the_fermi_level_per_eV_per_atom": 0.35, "mean_states_per_eV_per_atom_in_ranges_from_the_fermi_level": {"−1.5 to 0 eV": 0.35, "−0.3 to 0 eV": 0.39, "0 to 0.3 eV": 0.34, "0 to 1.5 eV": 0.51}, "shares_at_the_fermi_level_percent": {"Ac 6d": 26, "In 5p": 25, "Pt 5d": 20, "Ac 5f": 5, "In 5s": 4, "the rest": 19}, "states_at_the_fermi_level_per_eV_per_atom_of_its_element": {"Ac 6d": 0.45, "Ac 5f": 0.095, "Pt 5d": 0.17, "In 5s": 0.077, "In 5p": 0.44}}, "structure": {"cell": {"a": 4.136, "c": 12.697}, "sites": [["Li", "2a", 0, 0, 0], ["Ac", "2c", 0, 0.5, 0.25], ["Pt", "4f", 0, 0.5, 0.6418], ["In", "2b", 0, 0, 0.5]], "relaxed_in": "r²SCAN", "starting_structure": "a calculated one from the Alexandria database"}, "ground_state": {"method": "r²SCAN", "program": "our DFT code", "energy_above_hull_meV_per_atom": 0, "magnetic_order": "none"}, "notes_on_the_results": {"notes": ["Within 1.5 eV of the Fermi level the density of states, per eV and atom and averaged over about 0.1 eV, is highest (0.61) at +1.45 eV. Within 1.5 eV of the Fermi level it is lowest (0.28) at −0.90 eV."]}, "run_times": {"this_property": ["Our DFT code, r²SCAN single point with density of states (5 atoms, 9×9×9 k-mesh, 17×17×17 k-mesh for the density of states): 13 s on 16 vCPUs (AMD EPYC)."]}}